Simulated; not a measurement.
{"formula": "VO2", "space_group": "Pbca", "property": "electronic permittivity and Born charges", "method": {"name": "HSE06 perturbation theory, with the ions held, on the structure from r²SCAN+U (U = 1 eV on V), in its magnetic order", "program": "dft", "known_error": "In our tests of HSE06 on 15 magnetic insulators, beside four in which it gave no value or didn't finish, the electronic permittivity was typically 6% from the measured one, and no crystal's mean error was much over 10%, except in two compounds of Eu, whose values were 20 and 51% too high."}, "notes": ["The indices and the reflectance, at normal incidence, hold well below the gap and above the vibrations, and the polarisability is by Clausius and Mossotti's relation. A single permittivity is a mean over directions, and the single index and the reflectance follow from the mean electronic permittivity. The principal indices are listed lowest first, and the birefringence is their spread.", "Tensors have x along a and y in the plane of a and b, and a Born tensor is that of the atom at its site's listed position, with a row for each direction of the field. An element's sites are numbered in the structure's order.", "The structure's stability wasn't tested in HSE06.", "The remaining notes are on the crystal's structure and ground state.", "A real form can lie above another if it is made at high pressure or temperature. DFT can also misrank two forms, as r²SCAN puts rutile above anatase, and hcp Co above bcc.", "r²SCAN+U can choose the wrong magnetic order, or give one to a crystal that really has none.", "A U can give moments to a compound with one d electron that really has none, as it does the metal SrVO₃, and VO₂, whose ions really pair."], "caution": "Some of these results are doubtful; see the notes after them.", "structure": {"cell": {"a": 5.109, "b": 9.061, "c": 5.32}, "sites": [["V", "8c", 0.1469, 0.129, 0.0916], ["O", "8c", 0.0299, 0.7267, 0.1196], ["O", "8c", 0.1925, 0.5071, 0.3641]], "relaxed_in": "r²SCAN+U (U = 1 eV on V)", "starting_structure": "a calculated one from the Materials Project"}, "values": {"electronic_permittivity": 6.53, "refractive_index": 2.55, "principal_refractive_indices": [2.435, 2.558, 2.666], "birefringence": 0.231, "reflectance_below_the_gap": 0.191, "electronic_polarisability_Å3_per_formula_unit": 4.76, "electronic_permittivity_tensor": [[5.93, 0, 0], [0, 7.11, 0], [0, 0, 6.54]], "born_charges_e": [{"site": "V", "mean": 5.46, "tensor": [[4.82, -0.29, 0.59], [-0.12, 6.04, 0.19], [0.84, 1.06, 5.52]]}, {"site": "O1", "mean": -2.79, "tensor": [[-3.06, 0.89, 0.25], [1.29, -2.76, 1.23], [0.27, 0.84, -2.54]]}, {"site": "O2", "mean": -2.67, "tensor": [[-1.76, -0.01, 0.48], [0.02, -3.28, 1.87], [0.49, 2.04, -2.97]]}]}, "measured": ["Measured on VO2 (P21/c): electronic permittivity 9.7.", "Measured on VO2 (P21/c): electronic permittivity 12 (295 K, infrared micro-transmission).", "Measured on VO2 (P21/c): refractive index 2.51 (at 630 nm)."], "ground_state": {"method": "r²SCAN+U", "program": "dft", "energy_above_hull_meV_per_atom": 6, "magnetic_order": "ferromagnetic"}, "notes_on_the_results": {"notes": ["Where the gap without exact exchange is narrow or closed, as it is here, HSE06's electronic permittivity can be far off.", "The remaining notes are on the crystal's structure and ground state.", "The crystal lies 6 meV per atom above another structure of this formula, one from our own calculations in space group P2_1/c.", "The gap depends on the magnetic order: on the k-points of the final runs in r²SCAN+U, an order with opposed spins at +15.6 meV per V has a gap about 0.6 eV wider than the given order's."]}, "run_times": {"this_property": ["HSE06 single point (24 atoms, 36 k-points, spin-polarised): 3.9 min on 16 vCPUs (AMD EPYC).", "HSE06 DFPT permittivity and Born charges with their ground state (24 atoms, 36 k-points, 144-point k-mesh for the field's response in a reduced basis, 18-point k-mesh for the exact exchange in that response, spin-polarised): 2.5 h on 32 vCPUs (AMD EPYC).", "Together these used 82 vCPU-hours."]}}